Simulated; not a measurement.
{"formula": "TlAg2RhF8", "space_group": "P2/m", "property": "electric field gradients and quadrupole couplings", "method": {"name": "r²SCAN", "program": "dft", "known_error": "In our tests on 74 crystals, 83 quadrupole couplings of various elements lay typically 10% from the measured ones, and within 25% four times in five, though small ones can be far off."}, "notes": ["The gradients are for atoms at rest. Vzz is the tensor's principal value of largest size. A site's number counts its element's sites in the structure's order.", "Spin–orbit coupling is left out, which can move the gradients at and beside Tl. In our tests it moved some heavy elements' by next to nothing, and Bi's in Bi₂Se₃ by over half.", "We haven't compared a gradient at Tl with measurement, so the known error doesn't cover it.", "The remaining notes are on the crystal's structure and ground state.", "r²SCAN puts Cu's and Ag's filled d levels too high, so such a compound's gap is typically 1 to 2 eV too narrow, and can close."], "caution": "Some of these results are doubtful; see the notes after them.", "structure": {"cell": {"a": 4.968, "b": 6.758, "c": 5.496, "beta": 92.12}, "sites": [["Tl", "1a", 0, 0, 0], ["Ag", "2l", 0.5, 0.2664, 0.5], ["Rh", "1b", 0, 0.5, 0], ["F", "2m", 0.3349, 0, 0.2477], ["F", "2n", 0.3207, 0.5, 0.222], ["F", "4o", 0.1439, 0.2779, 0.8055]], "relaxed_in": "r²SCAN", "starting_structure": "a calculated one from the Alexandria database"}, "values": {"sites": {"Tl": {"Vzz_1e21_V_per_m2": 31.4, "asymmetry": 0.69}, "Ag": {"Vzz_1e21_V_per_m2": -4.46, "asymmetry": 0.88, "Vzz_axis": "at 43° to its shortest bond (to F)"}, "Rh": {"Vzz_1e21_V_per_m2": -10.5, "asymmetry": 0.4}, "F1": {"Vzz_1e21_V_per_m2": 14.3, "asymmetry": 0.21}, "F2": {"Vzz_1e21_V_per_m2": 16.6, "asymmetry": 0.28}, "F3": {"Vzz_1e21_V_per_m2": -12.5, "asymmetry": 0.88}}}, "ground_state": {"method": "r²SCAN", "program": "dft", "energy_above_hull_meV_per_atom": 35, "magnetic_order": "none"}, "notes_on_the_results": {"notes": ["By Löwdin's projections, Ag's d orbitals hold 9.91 electrons, and dxy + dx²−y² − (dxz + dyz)/2 − dz² is 0.00, with z along the axis of Vzz. These counts move charge from anions to cations, so they compare only between sites with like neighbours, and to about 0.03 electron. A positive imbalance makes Vzz more positive, but uneven p orbitals, which aren't counted, often outweigh it.", "Where the asymmetry is near 1, Vzz's sign and axis say little.", "The remaining notes are on the crystal's structure and ground state.", "The crystal's relaxation moved far from the starting structure."]}, "run_times": {"this_property": ["r²SCAN single point with electric field gradients (12 atoms, 200 k-points): 32 s on 4 vCPUs (Intel Xeon).", "r²SCAN single point (12 atoms, 200 k-points): 39 s on 4 vCPUs (Intel Xeon).", "Together these used 4.7 vCPU-minutes."]}}